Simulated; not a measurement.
{"formula": "NaLi3(NH2)4", "space_group": "I-4", "property": "phonon spectrum", "method": {"name": "harmonic phonons by finite displacements in r²SCAN", "program": "The DFT code for the forces and phonopy 4.13 for the interpolation, with our own scripts for the force constants and sums", "known_error": "In our tests of r²SCAN on insulators without moments, the highest optical frequency at Γ, without any longitudinal shift, was typically 1.3% from the measured one (91 crystals) and the entropy at 298 K 1.2% (62), with nine in ten within about 6 and 4%, but one soft polar mode was 30% too low."}, "notes": ["The force constants are from frozen waves at 4 distinct wavevectors, on a superlattice that is at least 9 Å across.", "The LO–TO splitting is from Born charges and ε∞ found by perturbation theory with r²SCAN.", "The sums over the modes are given whether or not the crystal survives to each temperature, and leave out anharmonicity and thermal expansion.", "An instability between the calculated wavevectors could be missed, as could a weak one to a uniform strain.", "The Debye temperature is that of a Debye spectrum with the same mean frequency, and can lie far from the usual one, which rests on the sound waves.", "The dispersion's lines are in the reciprocal axes of the conventional cell, and run from Γ up to the wave that doubles the primitive cell. A point with * is interpolated, which is least sure for the lowest branches, and can make a real mode imaginary. At ζ = 0 the longitudinal modes have their shift for that direction. On a superlattice under 10 Å across, a low mode with * can be off by half or more, as one was in our test of HfVGe.", "Wavevectors q are in the reciprocal axes of the conventional cell.", "The remaining notes are on the crystal's structure and ground state.", "The gap in r²SCAN is typically 20 to 30% too narrow, by our tests."], "caution": "Some of these results are doubtful; see the notes after them.", "values": {"has_imaginary_modes": null, "highest_frequency_cm-1": 3489, "optical_frequencies_at_gamma_cm-1": [83, 83, 165, 165, 190, 220, 242, 268, 268, 284, 287, 287, 319, 323, 323, 338, 349, 366, 381, 381, 393, 422, 471, 507, 507, 537, 555, 555, 596, 668, 668, 688, 719, 1517, 1517, 1567, 1588, 3400, 3400, 3404, 3405, 3479, 3479, 3486, 3488], "frequencies_at_zone_boundary_cm-1": {"q = (0, 0, 1)": [37, 37, 87, 87, 134, 163, 163, 181, 188, 238, 268, 268, 282, 288, 288, 319, 323, 323, 343, 346, 377, 377, 392, 398, 413, 492, 492, 528, 555, 555, 588, 613, 689, 689, 698, 698, 1518, 1518, 1574, 1587, 3400, 3400, 3404, 3406, 3479, 3479, 3486, 3488], "q = (1/2, 0, 1/2)": [64, 98, 124, 128, 133, 138, 173, 185, 206, 214, 232, 292, 299, 302, 309, 315, 319, 325, 341, 360, 365, 394, 399, 414, 457, 479, 483, 515, 546, 557, 591, 613, 619, 664, 683, 698, 1536, 1542, 1549, 1568, 3400, 3402, 3404, 3405, 3480, 3481, 3485, 3487], "q = (1/2, 1/2, 0)": [80, 90, 98, 104, 140, 166, 171, 199, 217, 224, 250, 264, 273, 280, 287, 322, 337, 340, 343, 366, 375, 401, 401, 463, 466, 472, 493, 500, 534, 544, 552, 585, 643, 648, 667, 681, 1523, 1545, 1559, 1585, 3401, 3402, 3404, 3404, 3478, 3479, 3488, 3489]}, "dispersion_cm-1": {"(ζ, 0, 0)": {"ζ = 0": [0, 0, 0, 83, 84, 165, 169, 190, 220, 242, 268, 270, 284, 287, 294, 319, 323, 323, 338, 349, 366, 381, 393, 422, 471, 502, 507, 513, 537, 555, 584, 596, 668, 675, 688, 719, 1517, 1520, 1567, 1588, 3401, 3401, 3404, 3405, 3479, 3479, 3486, 3488], "ζ = 1/2*": [76, 95, 114, 125, 134, 139, 175, 189, 205, 214, 232, 291, 300, 300, 312, 316, 318, 325, 339, 359, 366, 389, 404, 415, 455, 478, 486, 523, 536, 559, 592, 610, 622, 665, 681, 698, 1536, 1544, 1548, 1569, 3400, 3402, 3404, 3405, 3480, 3481, 3485, 3487], "ζ = 1": [37, 37, 87, 87, 134, 163, 163, 181, 188, 238, 268, 268, 282, 288, 288, 319, 323, 323, 343, 346, 377, 377, 392, 398, 413, 492, 492, 528, 555, 555, 588, 613, 689, 689, 698, 698, 1518, 1518, 1574, 1587, 3400, 3400, 3404, 3406, 3479, 3479, 3486, 3488]}, "(ζ, ζ, 0)": {"ζ = 0": [0, 0, 0, 83, 84, 165, 169, 190, 220, 242, 268, 270, 284, 287, 294, 319, 323, 323, 338, 349, 366, 381, 393, 422, 471, 502, 507, 513, 537, 555, 584, 596, 668, 675, 688, 719, 1517, 1520, 1567, 1588, 3401, 3401, 3404, 3405, 3479, 3479, 3486, 3488], "ζ = 1/4*": [54, 73, 91, 115, 127, 147, 175, 187, 213, 230, 241, 275, 282, 288, 308, 317, 326, 338, 343, 360, 369, 389, 393, 421, 472, 490, 497, 513, 533, 537, 585, 614, 637, 654, 683, 700, 1524, 1540, 1554, 1581, 3401, 3402, 3404, 3405, 3479, 3480, 3486, 3488], "ζ = 1/2": [80, 90, 98, 104, 140, 166, 171, 199, 217, 224, 250, 264, 273, 280, 287, 322, 337, 340, 343, 366, 375, 401, 401, 463, 466, 472, 493, 500, 534, 544, 552, 585, 643, 648, 667, 681, 1523, 1545, 1559, 1585, 3401, 3402, 3404, 3404, 3478, 3479, 3488, 3489]}, "(0, 0, ζ)": {"ζ = 0": [0, 0, 0, 83, 83, 165, 165, 192, 220, 265, 268, 268, 284, 287, 287, 319, 323, 323, 338, 351, 366, 381, 381, 400, 422, 507, 507, 537, 555, 555, 558, 622, 668, 668, 688, 721, 1517, 1517, 1571, 1588, 3401, 3401, 3404, 3406, 3479, 3479, 3486, 3488], "ζ = 1/2*": [26, 26, 81, 85, 85, 164, 164, 188, 213, 247, 268, 268, 283, 287, 287, 319, 323, 323, 341, 348, 379, 379, 380, 399, 417, 499, 499, 531, 555, 555, 573, 619, 679, 679, 690, 713, 1518, 1518, 1572, 1587, 3400, 3400, 3404, 3406, 3479, 3479, 3486, 3488], "ζ = 1": [37, 37, 87, 87, 134, 163, 163, 181, 188, 238, 268, 268, 282, 288, 288, 319, 323, 323, 343, 346, 377, 377, 392, 398, 413, 492, 492, 528, 555, 555, 588, 613, 689, 689, 698, 698, 1518, 1518, 1574, 1587, 3400, 3400, 3404, 3406, 3479, 3479, 3486, 3488]}}, "density_of_states": {"bin_width_cm-1": 200, "percent_of_modes": [17, 31, 17, 10, 0, 0, 0, 8, 0, 0, 0, 0, 0, 0, 0, 0, 0, 17]}, "mean_frequency_cm-1": 974, "mean_frequency_by_element_cm-1": {"Na": 177, "Li": 403, "N": 430, "H": 1559}, "debye_temperature_of_the_mean_frequency_K": 1868, "widest_gap_cm-1": 1812, "branch_groups": [{"branches": 36, "range_cm-1": [0, 721], "kinetic_energy_percent": {"H": 36, "N": 31, "Li": 25}}, {"branches": 4, "range_cm-1": [1517, 1588], "kinetic_energy_percent": {"H": 92}}, {"branches": 4, "range_cm-1": [3400, 3406], "kinetic_energy_percent": {"H": 95}}, {"branches": 4, "range_cm-1": [3478, 3489], "kinetic_energy_percent": {"H": 92}}], "zero_point_energy_meV_per_atom": 181.1, "vibrational_free_energy_meV_per_atom": {"50 K": 181, "100 K": 180, "200 K": 174, "298 K": 162, "600 K": 99, "1000 K": -28}, "vibrational_entropy_J_per_K_mol_atoms": {"50 K": 0.9, "100 K": 3.2, "200 K": 8.8, "298 K": 13.9, "600 K": 25.4, "1000 K": 35.2}, "isochoric_heat_capacity_J_per_K_mol_atoms": {"50 K": 1.9, "100 K": 5.3, "200 K": 11.2, "298 K": 14.3, "600 K": 18.2, "1000 K": 20.3}, "isochoric_specific_heat_at_298_K_J_per_g_K": 2.13, "mean_on_site_force_constant_N_per_m": {"Na": 56, "Li": 75, "N": 521, "H": 250}, "rms_displacement_along_one_axis_at_298_K_Å": null, "rms_displacement_along_one_axis_at_0_K_Å": null, "rms_displacement_by_axis_at_298_K_Å": null}, "structure": {"cell": {"a": 4.993, "c": 11.474}, "sites": [["Na", "2a", 0, 0, 0], ["Li", "2c", 0, 0.5, 0.25], ["Li", "4e", 0, 0, 0.2386], ["N", "8g", 0.2322, 0.2584, 0.3519], ["H", "8g", 0.0771, 0.6767, 0.6383], ["H", "8g", 0.0958, 0.2566, 0.4184]], "relaxed_in": "r²SCAN", "starting_structure": "a calculated one from the Materials Project"}, "ground_state": {"method": "r²SCAN", "program": "dft", "energy_above_hull_meV_per_atom": 0, "magnetic_order": "none"}, "notes_on_the_results": {"notes": ["The optical frequencies at Γ are without the shift of the longitudinal modes, which takes none above the highest.", "The zone's boundary is listed only where a wave doubles the cell. The softest mode there has 50% of its kinetic energy on N, 22% on Li, 17% on Na and 10% on H, and moves the atoms mostly perpendicular to c. H moves furthest.", "A mode at Γ or on the zone's boundary is too soft, beside the calculation's noise, to be sure of its frequency or that it's real, so the displacements are unsettled and may be far off, and the sums at 50 to 200 K are less sure than the rest."]}, "run_times": {"this_property": ["r²SCAN single point, 27 runs (16 atoms, 128 k-points): 9 to 15 s each on 4 vCPUs (AMD EPYC), summing to 5.5 min.", "r²SCAN single point, 86 runs (32 atoms, 64 k-points): 6 to 13 s each on 16 vCPUs (AMD EPYC), summing to 12 min.", "r²SCAN DFPT permittivity and Born charges with their ground state (16 atoms, 75 k-points, further k-points of its own for the field's response): 8 s on 16 vCPUs (AMD EPYC).", "phonopy, phonon spectrum and thermal properties from given force constants (16 atoms): 26 s on 4 vCPUs (Intel Xeon).", "phonopy, phonon density of states from given force constants (16 atoms): 12 s on 4 vCPUs (Intel Xeon).", "phonopy, phonon dispersion from given force constants (16 atoms): 2 s on 4 vCPUs (Intel Xeon).", "Together these used 3.7 vCPU-hours."]}}